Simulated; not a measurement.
{"formula": "CaCuCmO3Cl", "space_group": "P4/nmm", "property": "orbital make-up of the electronic states", "method": {"name": "r²SCAN+U (U = 3 eV on Cu), with Löwdin's projections of the states", "program": "our DFT code", "known_error": "In our tests on eleven compounds of Cr to Ni, VASP's U, which acts on other orbitals than our DFT code's, gave the d states 1 to 9 points more of the valence edge, in one made the lowest empty state another band's, and moved the d states' centre up by up to 0.4 eV and the anion's p down by up to 0.6 in the five where those were compared, while another choice of orbitals often changes a share by 10 to 60% of itself."}, "notes": ["Our DFT code projects the states on free atoms' orbitals, made orthogonal by Löwdin's method, and our own script averages over energy, so counts and shares are approximate.", "A shell's centre is the mean energy of the middle 80% of its filled states, over all its element's atoms, and its marks are the means around their 10% and 90% points. Its count includes its share of the bonds, so a formally empty shell has one too.", "What a shell has below the lowest energy that is counted, as in the 2s bands of N, O and F, is left out, so its count can be short.", "Energies are from the valence-band top, and states are counted down to −12 eV. A shell may have gaps between its marks, so its centre is a mean and needn't be a level. Weight in a distant band can pull a mark far out, and the centre too.", "The U lowers the filled states of the shell that it acts on and raises the empty ones, so these figures depend on its size.", "In reality the 5f states of Cm are much changed by spin–orbit coupling and by correlation, which are left out, so their figures are only a rough guide.", "The shares of the highest filled and the lowest empty state are means over any states that are degenerate with them. Those within 0.3 eV can differ, since a flatter band nearby can outweigh that state.", "The rest of the states lies in shells that aren't named, such as most elements' outer s, or in no orbital, as between the atoms. Most metals' empty p shells aren't projected on, so their neighbours' counts and shares take in part of that weight.", "The empty d shell of Ca is projected on for the shares, and not for the counts.", "The d shells of Ca and Cm are wide enough to take in part of the neighbours' states, so their weight in the filled states can be too high.", "The remaining notes are on the crystal's structure and ground state.", "Nearly all the compounds of Cm from which the hull is built are copies of like elements' compounds, so a missing competing phase is likelier than usual.", "The ground state's band edges weren't searched for again with spin–orbit coupling, so its gap with that may be too wide. The ground state's two gaps alone don't show whether spin–orbit coupling has inverted the bands.", "In our tests on ten oxides and oxychlorides of divalent Cu, the gap in r²SCAN with a U missed measured ones by 0.4 eV on average, and was from 1.0 too narrow to 0.4 too wide.", "With spin–orbit coupling a gap in r²SCAN+U is usually too narrow, unless the bands are inverted, so it needn't be nearer the real one than the gap without.", "r²SCAN+U can choose the wrong magnetic order, or give one to a crystal that really has none."], "caution": "The crystal's structure or ground state is in some doubt; see the notes after the results.", "structure": {"origin_choice": 2, "cell": {"a": 3.901, "c": 13.56}, "sites": [["Ca", "2c", 0.25, 0.25, 0.338], ["Cu", "2c", 0.25, 0.25, 0.7745], ["Cm", "2c", 0.25, 0.25, 0.0911], ["O", "2a", 0.75, 0.25, 0], ["O", "4f", 0.75, 0.25, 0.2269], ["Cl", "2c", 0.25, 0.25, 0.5754]], "relaxed_in": "r²SCAN+U (U = 3 eV on Cu)", "starting_structure": "a guess, made by putting other elements into another crystal's structure, with its cell estimated from like compounds, by learned potentials and a fit to DFT's volumes"}, "values": {"filled_shells": {"Cu 3d": {"electrons_per_atom": 9.2, "centre_eV": -4.36, "lower_mark_eV": -6.0, "upper_mark_eV": -2.1}, "Cm 6d": {"electrons_per_atom": 1.2, "centre_eV": -3.48, "lower_mark_eV": -5.1, "upper_mark_eV": -1.7}, "Cm 5f": {"electrons_per_atom": 7.1, "centre_eV": -1.05, "lower_mark_eV": -2.6, "upper_mark_eV": -0.3}, "O 2p": {"electrons_per_atom": 5.0, "centre_eV": -3.07, "lower_mark_eV": -5.6, "upper_mark_eV": -1.2}, "Cl 3p": {"electrons_per_atom": 5.7, "centre_eV": -3.62, "lower_mark_eV": -5.0, "upper_mark_eV": -2.3}}, "shares_within_0.3_eV_of_the_valence_band_top_percent": {"Cm 5f": 64, "O 2p": 30, "Cm 6d": 2, "Ca 3d": 1, "Cu 3d": 1, "the rest": 2}, "shares_within_0.3_eV_of_the_conduction_band_bottom_percent": {"Cu 3d": 64, "O 2p": 18, "Cl 3p": 1, "Cm 5f": 1, "Ca 3d": 1, "the rest": 14}, "shares_of_the_highest_filled_state_percent": {"Cm 5f": 58, "O 2p": 36, "Cm 6d": 3, "Ca 3d": 2, "the rest": 1}, "shares_of_the_lowest_empty_state_percent": {"Cu 3d": 66, "O 2p": 13, "Cl 3p": 2, "Cm 5f": 1, "Ca 3d": 1, "Cm 6d": 1, "the rest": 16}}, "ground_state": {"method": "r²SCAN+U", "program": "our DFT code", "energy_above_hull_meV_per_atom": 10, "magnetic_order": "antiferromagnetic"}, "notes_on_the_results": {"notes": ["The remaining notes are on the crystal's structure and ground state.", "The electrons with a U may settle in several states, and this is the lowest that a search found in this cell."]}, "run_times": {"this_property": ["Our DFT code, r²SCAN+U single point with density of states, 2 runs (28 atoms, 108 k-points, 400-point k-mesh for the density of states, spin-polarised): 4.3 to 4.9 min each on 16 vCPUs (Intel Xeon).", "Of these, the runs added for the analysis of the shells (methods run: r²SCAN+U) used 78 vCPU-minutes.", "Of these, the runs added for the analysis of the band edges (methods run: r²SCAN+U) used 69 vCPU-minutes.", "A calculation may also rest on runs that weren't added for it."]}}